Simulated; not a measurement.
{"formula": "Zn2BeO3", "space_group": "Imm2", "property": "point defect", "of": {"defect": "interstitial Zn"}, "method": {"name": "HSE06 supercell at one k-point, with the atoms held where r²SCAN left them after a search in PBEsol, and corrected for its size", "program": "VASP 6.6.1, with our DFT code for the band gap and the permittivities, and pydefect 0.10.1 for the correction", "known_error": "This sort of defect wasn't checked systematically, but donors' levels deeper than 0.1 eV were 0.3 eV from measured ones on average, and anion vacancies' 0.5 eV."}, "notes": ["Charges from +2 to 0 were calculated, in a supercell of 96 atoms whose images lie 10.6 Å apart. There, at one mean-value k-point, away from Γ, VASP relaxed six defect structures with PBEsol, and then, with r²SCAN, the best at each charge that the defect held. A relaxation stops, often at its first step in the second functional, once it is predicted to gain under 4 meV more in the first or 8 meV in the second, and that gain is counted. One that runs out of steps may have up to 50 meV left. The size correction (after Kumagai and Oba) uses a static permittivity of 8.0 to 10.5 by axis.", "Each charge's spin was chosen at a k-point that splits degenerate levels, and in PBEsol unless another came close there, so a higher one may be the true one. Only its likeliest places were calculated, so a lower one may have been missed. Only the nearest neighbours are listed, so longer bonds may be left out.", "The remaining notes are on the crystal's structure and ground state.", "The gap of an oxide of Zn, Cd, In or tetravalent Sn in r²SCAN is often half the real one."], "caution": "Some of these results are doubtful; see the notes after them.", "values": {"host_band_gap_eV": 3.57, "stable_charges": [2, 1, 0], "further_charges_may_be_stable": true, "transition_levels": [{"charges": "+2/+1", "above_valence_band_eV": null, "below_conduction_band_eV": null}, {"charges": "+1/0", "above_valence_band_eV": null, "below_conduction_band_eV": null}]}, "structure": {"cell": {"a": 2.985, "b": 9.104, "c": 4.371}, "sites": [["Zn", "4d", 0, 0.3382, 0], ["Be", "2a", 0, 0, 0.0028], ["O", "2b", 0, 0.5, 0.298], ["O", "4d", 0, 0.1483, 0.2114]], "relaxed_in": "r²SCAN", "starting_structure": "a calculated one from the Alexandria database"}, "ground_state": {"method": "r²SCAN", "program": "our DFT code", "energy_above_hull_meV_per_atom": 64, "magnetic_order": "none"}, "notes_on_the_results": {"notes": ["VASP then ran HSE06 on three of the defect's structures and on the perfect cell, with the atoms held. Those are the states that were stable in r²SCAN or might become so, and the hybrid hasn't tested any other charge. The valence-band top is the perfect cell's highest level, moved by r²SCAN's step from its k-point to the true top, and the gap of 3.6 eV is HSE06's by our DFT code.", "A carrier is widely spread in the hybrid. In so small a cell its exchange with itself and the size correction then make its level too deep, so that isn't settled.", "As the Fermi level rises through the gap, the defect's charge goes from +2 to +1, then 0. (+2/+1) isn't settled, and came out 3.25 eV above the valence-band top and 0.32 eV below the conduction-band bottom. (+1/0) isn't settled: at a charge of 0, a further electron may well be held like the one before it, but this method can't show by how much. It isn't known whether the defect can turn negative.", "Counting from the valence-band top, the study from r²SCAN's energies, in the same gap, has (+2/+1) at 3.42 eV; (+1/0) not settled.", "At a charge of +2, it has 4 O at 1.89 Å. At a charge of +1, with one unpaired electron and 31% of the atoms' spin on three O and four Zn, it has 4 O at 1.90 to 1.94 Å.", "At a charge of +1 a carrier has a wide orbital, which in so small a cell gains up to 0.14 eV too much by exchange with itself, so it may be bound that much less.", "Not every starting structure settled in the search for a distortion that traps an electron at a charge of +2, so a lower state at a charge of +1 may have been missed.", "These further numbers aren't settled. By HSE06's own states, at +2, +1 and 0, (+1/0) lies 0.02 eV inside the conduction band. The energy of so spread an electron depends on the cell. At its one k-point, the perfect crystal's lowest empty level lies 0.66 eV above the conduction-band bottom, and the electron gains up to 0.14 eV by exchange with itself.", "HSE06 often makes so wide a gap too narrow, by a few tenths of an eV or, in the widest, by over 2 eV, so levels may lie further from one edge or both than is given, and one just inside the true gap may be missed."]}, "run_times": {"this_property": ["Our DFT code, r²SCAN single point (6 atoms, 144 k-points): 5 s on 4 vCPUs (Intel Xeon 6975P-C).", "Our DFT code, HSE06 single point (6 atoms, 144 k-points): 10 s on 16 vCPUs (AMD EPYC).", "Our DFT code, r²SCAN single point with band energies (6 atoms, 384 k-points, bands at 4 k-points): 4 s on 4 vCPUs (AMD EPYC).", "Our DFT code, r²SCAN DFPT Γ-point phonons, permittivity and Born charges with their ground state (6 atoms, 243 k-points, further k-points of its own for the field's response): 36 s on 4 vCPUs (Intel Xeon 6975P-C).", "pydefect, finite-size charge corrections, 15 runs: 2 to 6 s each on 4 vCPUs (AMD EPYC), summing to 51 s.", "Its runs, timed or not, include those on the perfect crystal, and the semilocal search for the defect's structures."]}}